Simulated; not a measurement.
{"formula": "Y2Zr3Rh4", "space_group": "P2_1/c", "property": "relaxed structure and formation energy", "method": {"name": "r²SCAN", "program": "dft", "known_error": "On alloys and other crystals with few anions or none in our tests, it missed measured formation enthalpies by 0.05 eV per atom and volumes by 1.5% on average. Its competing phases and elements may have used any of our builds. Put on one zero, their energies agreed within 0.13 meV per atom in nine of ten, but about one magnetic run in fifty ended in another state."}, "notes": ["A learned potential took the relaxation's first steps, and DFT finished it. No distortion of lower symmetry was looked for, except any that an order of spins or orbitals brings, so the crystal may be unstable against one.", "The hull is built from a list of measured and predicted phases of these elements, in the same method. Most of those were relaxed by a learned potential and then loosely by DFT, which in a few left the potential's cell as it was.", "In our tests the cohesive energies of 22 transition metals missed by 0.4 eV per atom on average, and a compound carries its elements' errors in proportion.", "The states at the Fermi level are averaged over about 0.1 eV.", "A label such as Zr1 counts that element's sites, in the structure's order.", "The formation energy is relative to hcp Y (ferromagnetic in r²SCAN, unlike the real metal; the moments lower that metal by about 40 meV per Y atom), ω-Zr (lower in r²SCAN than its usual form) and fcc Rh.", "Our list of phases has no other structure of this formula, so none was compared."], "structure": {"cell": {"a": 7.085, "b": 7.159, "c": 7.685, "beta": 110.25}, "sites": [["Y", "4e", 0.3052, 0.1735, 0.4167], ["Zr", "2a", 0, 0, 0], ["Zr", "4e", 0.2518, 0.6567, 0.2478], ["Rh", "4e", 0.009, 0.6444, 0.8814], ["Rh", "4e", 0.4035, 0.5491, 0.6301]], "relaxed_in": "r²SCAN", "before_relaxation": {"source": "a calculated one from the Alexandria database", "space_group": "P2_1/c", "cell": {"a": 7.168, "b": 7.235, "c": 7.614, "beta": 110}, "sites": [["Y", "4e", 0.3062, 0.1736, 0.4199], ["Zr", "2a", 0, 0, 0], ["Zr", "4e", 0.2517, 0.6593, 0.2492], ["Rh", "4e", 0.0062, 0.6416, 0.8778], ["Rh", "4e", 0.4058, 0.5474, 0.6336]]}}, "values": {"formation_energy_eV_per_atom": -0.794, "energy_above_hull_meV_per_atom": 15, "cohesive_energy_eV_per_atom": 6.02, "band_gap_eV": 0.0, "states_at_fermi_level_per_eV_per_atom": 0.54, "unenhanced_sommerfeld_coefficient_mJ_per_K2_per_mol_of_atoms": 1.27, "density_g_per_cm3": 7.84, "volume_Å3_per_atom": 20.32, "magnetic_order": "none", "dimensions_of_bonding": 3, "is_polar": false, "nearest_neighbours_Å": {"Zr–Rh": 2.66, "Y–Rh": 2.89}, "neighbours": {"Y": "7 Rh at 2.89 to 3.49 Å, 7 Zr at 3.39 to 3.77 Å and 1 Y at 3.60 Å", "Zr1": "6 Rh (2 at 2.70, 2 at 2.71 and 2 at 3.09 Å), 4 Zr (2 at 3.24 and 2 at 3.25 Å) and 4 Y (2 at 3.39 and 2 at 3.42 Å)", "Zr2": "6 Rh at 2.66 to 2.86 Å, 2 Zr at 3.24 and 3.25 Å and 5 Y at 3.52 to 3.77 Å", "Rh1": "5 Zr at 2.69 to 3.09 Å, 1 Rh at 2.79 Å and 3 Y (1 at 2.89, 1 at 3.04 and 1 at 3.13 Å)", "Rh2": "4 Zr at 2.66 to 2.86 Å, 1 Rh at 2.87 Å and 4 Y (3 at 2.97 to 3.10 and 1 at 3.49 Å)"}, "lowest_mixture_of_other_formulas": [{"formula": "ZrRh", "space_group": "Pnma", "share_of_atoms": 0.593, "formation_energy_eV_per_atom": -0.871, "structure_is_from": "the Materials Project"}, {"formula": "Y5Rh3", "space_group": "P4/ncc", "share_of_atoms": 0.296, "formation_energy_eV_per_atom": -0.737, "structure_is_by_analogy": true}, {"formula": "YZrRh", "space_group": "Pnma", "share_of_atoms": 0.111, "formation_energy_eV_per_atom": -0.665, "structure_is_by_analogy": true}], "energy_above_that_mixture_meV_per_atom": 15}, "notes_on_the_results": {"notes": ["No lower state came from starting with parallel or opposed spins."]}, "run_times": {"relaxation_and_ground_state": ["The learned potential PET-MAD, first guess at the structure, which DFT may not use (18 atoms): 21 s on 4 vCPUs (AMD EPYC).", "r²SCAN single point (18 atoms, 24 k-points, spin-polarised): 45 s on 4 vCPUs (Intel Xeon).", "r²SCAN single point, 12 runs: from 13 s (18 atoms, 90 k-points, light settings) to 73 s (36 atoms, 60 k-points, spin-polarised, light settings) on 16 vCPUs (Intel Xeon), summing to 6.5 min.", "r²SCAN relaxation (18 atoms, 120 k-points, 7 steps): 53 s on 16 vCPUs (Intel Xeon).", "r²SCAN single point with band energies (18 atoms, 120 k-points, bands at 198 k-points): 55 s on 16 vCPUs (Intel Xeon).", "Together these used 2.3 vCPU-hours."]}}